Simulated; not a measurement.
{"property": "formation energy and charge levels of a defect in a 2D semiconductor or insulator", "host": "monolayer MoSe₂ (2H)", "formula": "MoSe2", "defect": "Br on a site of Se beside a vacancy on a site of Se in the same plane of atoms", "symbol": "Br_Se–v_Se", "series": ["Atoms on a site of Se, beside a vacancy on a site of Se in the same plane of atoms, in monolayer MoSe₂, with what is put in changing", "Monolayers with Br on the site of an anion beside a vacancy on the site of an anion in the same plane of atoms, with the host changing"], "method": "Plane-wave PAW DFT in our DFT code, on a free-standing monolayer that repeats only in its plane, with no symmetry and no vibrations. r²SCAN+rVV10 made 79 rough relaxations in a cell of 48 sites at one k-point, from different sites, remade bonds, random moves and net spins, and from the lowest neutral shapes among 120 relaxations in a learned potential. The search had no starts from the learned potential PET-MAD. In 3,051 other cases its starts gave a neutral form over 0.1 eV (4% of a typical gap) below the other first starts' in 1.0%, and such a form of another defect in 2.4%. That test covered only neutral states. r²SCAN+rVV10 relaxed the lowest few at each charge in the main cell of 108 sites at Γ, and HSE06, which has no dispersion here, relaxed the lowest few of those, and each charge's shape at the next. r²SCAN+rVV10 also tried HSE06's lowest. rev-vdW-DF2 relaxed only r²SCAN+rVV10's lowest, or failing that HSE06's. Each of these three functionals has its own lattice, which is held. Forces were brought under 0.025 eV/Å. The charges from −2 to +2 were tried. The screened hybrid is a single point on HSE06's structure. It is r²SCAN with a share of exact exchange that follows the sheet's calculated screening, from 6% at short range to 100% at long range. Spin–orbit coupling is only in the values that name it, which are single points with any moment along the normal. Each listed charge's lowest state in the main cell was tested by our DFT code's search for lower electronic states. A charged cell is corrected to a lone defect by our own form of the dielectric-slab correction (after Komsa and others, Phys. Rev. X 4, 031044), with r²SCAN+rVV10's static polarisabilities and the far atoms' potentials.", "lab_check_and_known_error": "This kind missed its lab check for levels, sites and ionisation energies, and passed it for the type of doping. The levels were measured by tunnelling in Mo and W dichalcogenides on substrates, while these sheets are free, and are themselves uncertain by 0.1 to 0.35 eV. With spin–orbit shifts added, HSE06's one-electron levels missed 21 measured depths by 0.30 eV on average (14% of the gap, against a mark of 10%), mostly by being shallower, and ordered 87% of clearly different pairs rightly. Its charge transition levels missed 12 by 0.29 eV (15%), the screened hybrid's by 0.27 (14%), and both ordered only 55% rightly. HSE06 had the measured type of doping in 24 of 26 cases, and the site, shape or spin in 10 of 14, some of them measured on thicker crystals, and two hosts' ionisation energies missed by 3% on average. Before doubtful measurements were set aside those were 25 of 29, 10 of 15 and, for three hosts, 6%. No formation energy was checked against a measurement. In r²SCAN+rVV10, and mostly in Mo and W dichalcogenides, a cell about twice as large moved formation energies and levels by 0.02 eV on average (under 1% of the mean energy or gap), though a shallow carrier's can move by 0.2. In that functional VASP repeated 49 formation energies to 0.02 eV on average (0.7% of their mean size), and 99 levels to under 0.01 eV (0.3% of the gap). In 59 cases from across this kind, a search with three times the starts found an HSE06 state that was over 0.1 eV lower (4% of a typical gap) at 10 of 195 charges, by up to 0.85 eV, though at none in a Mo or W dichalcogenide.", "definitions": "A defect counts as named while its guests stay near their sites and no other atom leaves its own by most of a bond. Other defects of the same atoms, such as swaps, weren't searched in full. Charge transition levels are thermodynamic, between the lowest shapes and spins found at each charge, and include the weakly screened energy of charging a sheet in vacuum. Of the band gaps, only the screened hybrid's and G₀W₀'s have that energy too, so a level just beyond another method's edge (a negative depth) can be inside a free sheet's gap. The screened hybrid's depths can be a few tenths of an eV too large, as its gap is mostly wider than G₀W₀'s and lacks spin–orbit coupling. A substrate or a dielectric would narrow the gap, and make donors and acceptors shallower. A carrier spreads over the cell if its mean weight on the outer half of the atoms is over 60% of that on all. A charge that is only such a carrier isn't counted, and a method that doesn't hold a charge has no value for its levels. A defect that is positive at mid-gap acts as a donor, and one that is negative as an acceptor, while a neutral one may still be a deep trap. There two charges are given where a level lies within 0.1 eV, and a neutral defect's spread carrier counts as given up. The screening length is 2π times the in-plane polarisability. One-electron levels are Kohn–Sham eigenvalues above that method's valence band, aligned by the far atoms with no charge correction. They're among the ten bands on either side of the last filled one, less those that spread over the cell. Without spin or spin–orbit coupling each holds two electrons. HSE06's solid reservoirs have r²SCAN+rVV10's cells, which are scaled to its own minimum unless they hold layers, chains or molecules. In a limit that is rich in one of the host's elements, the monolayer sets the other's, and no further compound is considered. A method in which the monolayer is unstable against its elements has no such limits. Heights count from the bent sheet, and nearest atoms are in Å from the defect's middle, with z along the normal. Moments are Hirshfeld's. A small v is a vacancy.", "notes": ["Br_Se–v_Se(0) has opposed moments in HSE06, which favours them, so it may be a broken-symmetry stand-in for the true spin state. Its largest moment is 0.8 μB there, and 0.6 in r²SCAN+rVV10.", "At the charge +2, r²SCAN+rVV10 didn't hold a further hole at the defect.", "In HSE06 the level to the charge -2 lies well inside the conduction band, and isn't listed."], "host_values": {"lattice_constants_Å": {"HSE06": [3.281], "r²SCAN+rVV10": [3.304], "rev-vdW-DF2": [3.304]}, "bonds_in_HSE06_Å": {"Mo–Se": [2.51]}, "band_gap_eV": {"HSE06": 1.98, "screened hybrid": 2.44, "r²SCAN+rVV10": 1.57, "rev-vdW-DF2": 1.49, "r²SCAN+rVV10 with spin–orbit coupling": 1.46, "G₀W₀ from r²SCAN, on HSE06's structure": 2.18}, "valence_band_from_the_vacuum_eV": {"HSE06": -5.72, "screened hybrid": -5.99, "r²SCAN+rVV10": -5.58, "rev-vdW-DF2": -5.53, "r²SCAN+rVV10 with spin–orbit coupling": -5.48}, "static_screening_length_in_r²SCAN+rVV10_Å": 49.5, "carriers_trapped_by_the_perfect_sheet": {"about": "In the same cells and methods, the sheet with no defect was searched for a pair of holes or of electrons that traps itself, from joined atoms and broken bonds, and in HSE06 for a single carrier, from a few distortions. A positive depth means that they are lower trapped than in the band, and a negative one that the state is metastable. No barrier to trapping was calculated, and none of this was checked against a measurement.", "states": [{"carriers": "an electron", "structure_in_HSE06": "No bond is made or broken. The largest moment is 0.53 μB, on Mo.", "transition": "(0/-1)", "below_the_conduction_band_eV": {"HSE06": -0.29, "screened hybrid": -0.07}}]}, "formation_energy_eV_per_formula_unit": {"HSE06": -2.31, "r²SCAN+rVV10": -2.05, "rev-vdW-DF2": -1.85}}, "formation_energy_when_neutral_eV": {"from solid Br (Cmce) and solid Se (P3_121)": {"HSE06": 3.72, "r²SCAN+rVV10": 3.71, "rev-vdW-DF2": 3.61}, "on the two limits": "They are lower bounds, since a guest's own compounds with the host's elements may form first, which can raise them by several eV.", "Mo-rich, with Br from solid Br (Cmce)": {"HSE06": 1.41, "r²SCAN+rVV10": 1.67, "rev-vdW-DF2": 1.76}, "Se-rich, with Br from solid Br (Cmce)": {"HSE06": 3.72, "r²SCAN+rVV10": 3.71, "rev-vdW-DF2": 3.61}}, "energy_to_part_it_into_its_two_neutral_defects_eV": {"HSE06": 0.61, "r²SCAN+rVV10": 0.55, "rev-vdW-DF2": 0.5}, "charge_with_the_Fermi_level_at_mid_gap": {"HSE06": "0", "screened hybrid": "0", "r²SCAN+rVV10": "0", "rev-vdW-DF2": "0"}, "charges_stable_within_the_gap": {"HSE06": [1, 0, -1], "screened hybrid": [1, 0, -1]}, "charge_transition_levels": [{"transition": "(+1/0)", "from_the_vacuum_eV": {"HSE06": -5.13, "screened hybrid": -5.09, "r²SCAN+rVV10": -5.1, "rev-vdW-DF2": -5.02, "r²SCAN+rVV10 with spin–orbit coupling": -5.09}, "above_the_valence_band_eV": {"HSE06": 0.59, "screened hybrid": 0.89, "r²SCAN+rVV10": 0.48, "rev-vdW-DF2": 0.51, "r²SCAN+rVV10 with spin–orbit coupling": 0.39}, "below_the_conduction_band_eV": {"HSE06": 1.38, "screened hybrid": 1.54, "r²SCAN+rVV10": 1.09, "rev-vdW-DF2": 0.98, "r²SCAN+rVV10 with spin–orbit coupling": 1.07}}, {"transition": "(0/-1)", "from_the_vacuum_eV": {"HSE06": -4.11, "screened hybrid": -4.08, "r²SCAN+rVV10": -4.11, "rev-vdW-DF2": -4.05, "r²SCAN+rVV10 with spin–orbit coupling": -4.1}, "above_the_valence_band_eV": {"HSE06": 1.62, "screened hybrid": 1.9, "r²SCAN+rVV10": 1.47, "rev-vdW-DF2": 1.48, "r²SCAN+rVV10 with spin–orbit coupling": 1.38}, "below_the_conduction_band_eV": {"HSE06": 0.36, "screened hybrid": 0.53, "r²SCAN+rVV10": 0.1, "rev-vdW-DF2": 0.01, "r²SCAN+rVV10 with spin–orbit coupling": 0.08}}], "agreement_of_the_methods": "HSE06, r²SCAN+rVV10 and rev-vdW-DF2 agree on the sign of the formation energy from the elements, and span 0.11 eV, or 3% of the largest. HSE06, screened hybrid, r²SCAN+rVV10 and rev-vdW-DF2 agree on its charge at mid-gap. From the vacuum, the 4 functionals' (+1/0) levels span 0.11 eV, or 6% of HSE06's gap. From the vacuum, the 4 functionals' (0/-1) levels span 0.06 eV, or 3% of HSE06's gap.", "states": [{"charge": 1, "method": "HSE06", "net_spin_μB": 0, "structure": "One Br lies 0.06 Å outwards and 0.12 Å sideways from a site of Se, with 3 Mo at 2.55, 2.58 and 2.60 Å. A site of Se is empty, and around it Mo–Mo is 3.09 (×2) and 3.12 Å, against 3.28 Å in the perfect sheet. The two sites are 3.28 Å apart, in one plane of atoms.", "Bader_charges_e": ["Br -0.42"], "one_electron_levels_in_the_gap_eV": {"HSE06": ["1.41: empty, 73% on Mo, 25% on Se", "1.44: empty, 71% on Mo, 27% on Se"], "r²SCAN+rVV10 with spin–orbit coupling": ["0.87 (×2): empty", "0.93 (×2): empty", "1.35 (×2): empty"]}, "charge_correction_eV": 0.72, "nearest_atoms": ["Br 0.79 -1.37 1.69", "Mo -0.81 -0.40 -0.09", "Mo 0.84 -3.36 0.01", "Mo 0.76 2.26 -0.11", "Mo 2.47 -0.50 -0.03", "Mo -2.36 2.27 -0.11", "Se 0.79 4.11 1.58", "Se -2.40 -1.37 1.60", "Se -2.38 4.12 1.58", "Se 2.39 1.39 1.60", "Se -3.97 1.38 1.59", "Se 4.12 -1.45 1.64", "Se 2.49 -4.30 1.66", "Se -0.81 -4.31 1.66", "Se 0.82 -1.47 -1.65", "Se -0.80 1.36 -1.81"]}, {"charge": 0, "method": "HSE06", "net_spin_μB": 1, "structure": "One Br lies 0.05 Å outwards and 0.14 Å sideways from a site of Se, with 3 Mo at 2.57 and 2.59 (×2) Å. A site of Se is empty, and around it Mo–Mo is 3.10, 3.15 and 3.26 Å, against 3.28 Å in the perfect sheet. The two sites are 3.29 Å apart, in one plane of atoms.", "largest_moments_μB": ["Mo 0.78", "Mo 0.67", "Mo -0.36", "Mo -0.17"], "Bader_charges_e": ["Br -0.44"], "one_electron_levels_in_the_gap_eV": {"HSE06": ["0.44: up, filled, 71% on Mo, 27% on Se", "1.82: up, empty, 73% on Mo, 25% on Se", "0.03: down, filled, 74% on Mo, 26% on Se", "1.74: down, empty, 72% on Mo, 25% on Se", "1.91: down, empty, 77% on Mo, 21% on Se"], "r²SCAN+rVV10 with spin–orbit coupling": ["0.56: filled", "1.25 (×2): empty", "1.37: empty"]}, "nearest_atoms": ["Br 0.78 -1.37 1.66", "Mo 0.85 -3.37 0.00", "Mo -2.34 2.26 -0.11", "Mo 2.50 -0.49 -0.03", "Mo -0.86 -0.47 -0.12", "Mo 0.82 2.32 -0.15", "Se -2.36 4.11 1.59", "Se -3.96 1.36 1.59", "Se 2.41 1.41 1.58", "Se 0.81 4.13 1.58", "Se -2.42 -1.39 1.60", "Se 2.49 -4.30 1.66", "Se 4.13 -1.45 1.64", "Se -0.80 -4.30 1.65", "Se 0.85 -1.47 -1.66", "Se -0.77 1.35 -1.81"]}, {"charge": -1, "method": "HSE06", "net_spin_μB": 2, "structure": "One Br lies 0.07 Å outwards and 0.12 Å sideways from a site of Se, with 3 Mo at 2.58 (×2) and 2.60 Å. A site of Se is empty, and around it Mo–Mo is 3.20 (×2) and 3.24 Å, against 3.28 Å in the perfect sheet. The two sites are 3.29 Å apart, in one plane of atoms.", "largest_moments_μB": ["Mo 0.81", "Mo 0.76", "Mo 0.68", "Mo -0.20", "Mo -0.15", "Mo -0.13"], "Bader_charges_e": ["Br -0.45"], "one_electron_levels_in_the_gap_eV": {"HSE06": ["0.73: up, filled, 74% on Mo, 24% on Se", "0.80: up, filled, 73% on Mo, 26% on Se", "0.50: down, filled, 75% on Mo, 23% on Se"], "r²SCAN+rVV10 with spin–orbit coupling": ["0.35: filled", "0.84: filled", "0.91: filled"]}, "charge_correction_eV": 0.71, "nearest_atoms": ["Br 0.79 -1.37 1.67", "Mo 0.85 -3.36 0.00", "Mo -0.82 -0.47 -0.13", "Mo 2.51 -0.50 -0.04", "Mo 0.83 2.27 -0.16", "Mo -2.41 2.30 -0.16", "Se 0.79 4.10 1.56", "Se -2.38 4.12 1.57", "Se -2.41 -1.38 1.58", "Se -3.98 1.37 1.57", "Se 2.40 1.39 1.59", "Se 2.48 -4.30 1.66", "Se -0.81 -4.30 1.65", "Se 4.12 -1.45 1.63", "Se 0.86 -1.48 -1.68", "Se -0.80 1.35 -1.81"], "next_states_found": [{"higher_by_eV": {"HSE06": 0.12}, "net_spin_μB": 0, "structure": "One Br lies 0.07 Å outwards and 0.11 Å sideways from a site of Se, with 3 Mo at 2.57, 2.59 and 2.61 Å. A site of Se is empty, and around it Mo–Mo is 3.20 and 3.25 (×2) Å, against 3.28 Å in the perfect sheet. The two sites are 3.28 Å apart, in one plane of atoms. Its moments are opposed (a broken-symmetry state), so this isn't a true gap between multiplets."}, {"higher_by_eV": {"HSE06": 0.19}, "net_spin_μB": 0, "structure": "One Br lies 0.21 Å sideways from a site of Se, with 3 Mo at 2.62 (×2) and 2.64 Å. A site of Se is empty, and around it Mo–Mo is 2.87, 3.19 and 3.30 Å, against 3.28 Å in the perfect sheet. The two sites are 3.28 Å apart, in one plane of atoms. Of the host's atoms, these have drawn together: Mo–Mo from 3.28 to 2.87 Å."}]}], "lowest_neutral_shapes_of_the_search": [{"method": "r²SCAN+rVV10, roughly, in the small cell", "above_the_lowest_eV": 0.0, "net_spin_μB": 1, "structure": "One Br lies 0.06 Å outwards and 0.12 Å sideways from a site of Se, with 3 Mo at 2.59 and 2.62 (×2) Å. A site of Se is empty, and around it Mo–Mo is 3.13, 3.17 and 3.28 Å, against 3.30 Å in the perfect sheet. The two sites are 3.30 Å apart, in one plane of atoms."}, {"method": "r²SCAN+rVV10, roughly, in the small cell", "above_the_lowest_eV": 1.75, "net_spin_μB": 1, "structure": "One Mo lies 1.29 Å sideways from a site of Mo, with 6 Se at 2.50 (×2), 2.52, 2.63 and 2.76 (×2) Å, 3 Mo at 2.54, 2.58 and 3.69 Å and 1 Br at 2.60 Å. One Se lies 1.34 Å sideways from a site of Mo, with 3 Mo at 2.38 (×2) and 2.63 Å. One Br lies 0.14 Å outwards and 0.18 Å sideways from a site of Se, with 3 Mo at 2.60, 2.63 and 2.68 Å. A site of Se is empty, and around it Mo–Mo is 3.73 Å, against 3.30 Å in the perfect sheet. A site of Se is empty, and around it Mo–Mo is 3.73 Å, against 3.30 Å in the perfect sheet."}], "run_times": ["r²SCAN+rVV10 single point in our DFT code (48 atoms): 16 s on 4 vCPUs (AMD EPYC).", "r²SCAN+rVV10 rough relaxations of the search, up to eight in turn, in our DFT code, 19 runs (47 atoms): 60 to 3,474 s each on 4 vCPUs (AMD EPYC 9755).", "relaxations with a learned potential, and not DFT (47 atoms): 5 s on one shared H100.", "r²SCAN+rVV10 single point in our DFT code, 6 runs (107 to 108 atoms): 37 to 185 s each on 16 vCPUs (AMD EPYC, AMD EPYC 9755, Intel Xeon 6975P-C).", "r²SCAN+rVV10 relaxation in our DFT code, 12 runs (107 atoms): 109 to 398 s each on 16 vCPUs (AMD EPYC 9755, Intel Xeon 6975P-C, Intel Xeon Platinum 8375C, Intel Xeon Platinum 8488C).", "HSE06 single point in our DFT code (108 atoms): 18 s on one H200.", "HSE06 relaxation in our DFT code, 8 runs (107 atoms): 17 to 56 s each on one H100.", "HSE06 search for a lower electronic state in our DFT code, 4 runs (107 atoms): 45 to 57 s each on one H100.", "r²SCAN+rVV10 search for a lower electronic state in our DFT code, 5 runs (107 atoms): 365 to 1,587 s each on 16 vCPUs (AMD EPYC 9755, Intel Xeon 6975P-C).", "screened hybrid single point in our DFT code (108 atoms): 23 s on one H200.", "screened hybrid single point with a search for a lower electronic state in our DFT code, 4 runs (107 atoms): 56 to 120 s each on one H100.", "rev-vdW-DF2 single point in our DFT code (108 atoms): 30 s on 16 vCPUs (AMD EPYC).", "rev-vdW-DF2 relaxation with a search for a lower electronic state in our DFT code, 4 runs (107 atoms): 100 to 372 s each on 16 vCPUs (AMD EPYC 9755, Intel Xeon 6975P-C).", "r²SCAN+rVV10 spin–orbit single point in our DFT code (108 atoms): 14 s on one H200.", "r²SCAN+rVV10 spin–orbit single point with a search for a lower electronic state in our DFT code, 4 runs (107 atoms): 22 to 52 s each on one H100."]}